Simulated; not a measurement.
{"formula": "AgMoSbO6", "space_group": "P-31c", "property": "band gap under pressure", "method": {"name": "r²SCAN, from cells of slightly less and more volume with the shape and atoms relaxed, at 0 K", "program": "dft", "known_error": "In our tests of r²SCAN on nine mostly stiff crystals without moments, the gap's dE/d ln V was on average 1.0 eV from the measured one and its dE/dP 7 meV per GPa, though a soft crystal's error per GPa can be many times that."}, "notes": ["The slopes leave out spin–orbit coupling, which can change them.", "The remaining notes are on the crystal's structure and ground state.", "r²SCAN puts Cu's and Ag's filled d levels too high, so such a compound's gap is typically 0.8 to 1.5 eV too narrow, and can close."], "values": {"gap_slope_with_pressure_meV_per_GPa": -58.0, "gap_slope_with_log_volume_eV": 3.44, "least_direct_gap_slope_with_log_volume_eV": 2.75, "hydrostatic_bulk_modulus_GPa": 59.3}, "structure": {"cell": {"a": 5.264, "c": 9.94}, "sites": [["Ag", "2b", 0, 0, 0], ["Mo", "2c", "1/3", "2/3", 0.25], ["Sb", "2d", "2/3", "1/3", 0.25], ["O", "12i", 0.0086, 0.388, 0.1418]], "relaxed_in": "r²SCAN", "starting_structure": "a calculated one from the Alexandria database"}, "ground_state": {"method": "r²SCAN", "program": "dft", "energy_above_hull_meV_per_atom": 115, "band_gap_eV": 0.43, "band_gap_with_spin_orbit_eV": 0.41, "magnetic_order": "none"}, "notes_on_the_results": {"notes": ["With 2% less and more volume (steps of 0.02 in ln V), and the shape and atoms relaxed, the pressure changes by +1.28 and −1.09 GPa, which is a bulk modulus of 59.3 GPa. Each 1% of volume changes a by 0.09% and c by 0.83%.", "The r²SCAN gap changes by −67 meV when squeezed and by +71 meV when stretched, so dE/d ln V is 3.44 eV and dE/dP is −58.0 meV per GPa.", "The least direct gap changes by −53 meV when squeezed and by +57 meV when stretched, so its dE/d ln V is 2.75 eV and its dE/dP is −46.4 meV per GPa."]}, "run_times": {"this_property": ["r²SCAN relaxation in a fixed cell, 5 runs (18 atoms, 196 k-points): from 11 s (1 step) to 23 s (4 steps) on 16 vCPUs (Intel Xeon), summing to 90 s.", "r²SCAN single point with band energies, 2 runs (18 atoms, 144 k-points, bands at 31 k-points): 6 to 10 s each on 16 vCPUs.", "r²SCAN single point with band energies (18 atoms, 108 k-points, bands at 31 k-points): 21 s on 4 vCPUs (Intel Xeon).", "Together these used 30 vCPU-minutes."]}}